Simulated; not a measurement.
{"formula": "C14H10ClN3Pt", "space_group": "C2/c", "property": "spin–orbit splittings at the band edges", "method": {"name": "r²SCAN with spin–orbit coupling", "program": "dft", "known_error": "In our tests on 11 semiconductors with no atom heavier than tellurium, r²SCAN's split-off energies were typically 5% under the measured ones (in Carrier and Wei, arXiv:cond-mat/0403409), while its gaps are usually too narrow, and its spin splittings have had only one test against measurement (Sakano et al., arXiv:1205.3005)."}, "notes": ["The bands, and so the gap, were made self-consistent with spin–orbit coupling, with no atom moved.", "The crystal has an inversion, which with time reversal keeps every level twofold, so no band's spins are split.", "Coordinates of k are in the reciprocal axes of the conventional cell.", "The remaining notes are on the crystal's structure and ground state.", "In a crystal of molecules, the gap in r²SCAN+rVV10 was typically 35 to 45% narrower than by G₀W₀ in our tests."], "structure": {"cell": {"a": 10.851, "b": 13.312, "c": 8.478, "beta": 99.57}, "sites": [["Pt", "4e", 0, 0.0757, 0.25], ["C", "8f", 0.0511, 0.2224, 0.7087], ["C", "8f", 0.0816, 0.1209, 0.6845], ["C", "8f", 0.1597, 0.4794, 0.5168], ["C", "8f", 0.1675, 0.0575, 0.6175], ["C", "8f", 0.1828, 0.4185, 0.0025], ["C", "8f", 0.2192, 0.1107, 0.0732], ["C", "8f", 0.2343, 0.4099, 0.456], ["N", "4e", 0, 0.9344, 0.25], ["N", "8f", 0.1463, 0.0445, 0.1325], ["H", "8f", 0.0972, 0.2878, 0.671], ["H", "8f", 0.0842, 0.4542, 0.5763], ["H", "8f", 0.1269, 0.3622, 0.0503], ["H", "8f", 0.1961, 0.1889, 0.0887], ["H", "8f", 0.2171, 0.3301, 0.4627], ["Cl", "4e", 0, 0.2514, 0.25]], "relaxed_in": "r²SCAN+rVV10", "starting_structure": "a measured one from the Crystallography Open Database"}, "values": {"r²SCAN_gap_without_the_coupling_eV": 2.03, "r²SCAN_gap_with_the_coupling_eV": 1.96, "valence_top_at": "zone-boundary point k = (0.5, 0.5, 0)", "conduction_bottom_at": "near k = (0.29, 0, −0.04)", "valence_spin_splitting_meV": 0, "valence_spin_splitting_coefficient_α_eV_Å": 0, "conduction_spin_splitting_meV": 0, "conduction_spin_splitting_coefficient_α_eV_Å": 0}, "ground_state": {"method": "r²SCAN+rVV10", "program": "dft", "energy_above_hull_meV_per_atom": 236, "magnetic_order": "none"}, "notes_on_the_results": {"notes": ["Without the coupling, neither edge is a threefold level that lies clear of the other bands, so no split-off energy is given."]}, "run_times": {"this_property": ["r²SCAN single point, 2 runs (58 atoms): 7 s (24 k-points) and 20 s (75 k-points) on 16 vCPUs.", "r²SCAN single point with band energies, 4 runs (58 atoms, 24 k-points): from 9 s (bands at 25 k-points) to 23 s (bands at 42 k-points) on 16 vCPUs, summing to 64 s.", "r²SCAN+SOC single point with band energies (58 atoms, 24 k-points, with a search for the band edges over many further k-points): 18 s on 16 vCPUs (AMD EPYC).", "Together these used 29 vCPU-minutes."]}}